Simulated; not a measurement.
{"material": "amorphous SiO₂/largely crystalline HfO₂ with an oxide layer of 75% Pb and 25% Sr", "family": "dipole layers between amorphous silica and largely crystalline hafnia", "design": {"dopant": "Pb", "codopant": "Sr", "share": 25}, "added_cations_1e14_per_cm2": {"Pb": 5.44, "Sr": 1.81}, "method": "Learned potentials made this structure. NEP89 quenched the two films, and PET-MAD relaxed them, and then, with every mass set to 25 u, melted the middle of the stack at 5000 K, held it at 3200 K for 4.5 ps, cooled it to 1400 K in 9 ps and then to 100 K, and relaxed it. r²SCAN at 500 eV (PAW, Γ point, dipole correction) then relaxed it for up to 12 steps, towards 0.12 eV/Å. Atoms tagged 0 stayed where the potentials put them, and those tagged 2 moved as one body. The undoped stacks' and crystalline oxides' values were calculated beforehand in the DFT code, with the same PAW files. A threshold shift is the vacuum step of a blank, which is the same stack with a layer of HfO₂, less this stack's.", "check_against_measurements": "This method missed its check: for six elements, differences between mean shifts were 0.32 V off, where 0.25 was allowed and predicting no change gives 0.44. That supports a large change's direction, and not its size. The other quantities are unchecked. No measured shift was compared for Pb. Measured with Sr alone, in other stacks: the most negative of five caps of unknown dose (Kirsch et al., Applied Physics Letters, 2008), whose shifts were 0.25 to 0.6 V in size (Sivasubramani et al., VLSI Symposium 2007).", "limits": "There is no silicon channel, gate metal or fixed charge, and the layer was put at the interface by hand. The potentials have no explicit long-range electrostatics. PET-MAD's energies favour large dipoles more than r²SCAN's do, so it probably exaggerates differences between layers. The slab's free faces can set its gap. The melt's height is fixed by an assumed volume for each oxide, which the added thickness mostly repeats.", "note": "This is one small glass. Its step scatters from glass to glass by 0.6 to 1.2 V, depending on the layer, so only the mean of many is a prediction. A state's shares are as the DFT code divides it among the atoms, and another division would give other shares.", "zero_of_the_shifts": "The blank only adds HfO₂ to HfO₂, which should shift nothing, yet its vacuum step lies 0.26 ± 0.05 V from that of the stack with no layer, for an unknown cause. So the zero of these shifts is unsure by about that much, and those from the blank were mostly more negative than the measured ones.", "threshold_shift_of_all_cells_V": {"mean": -1.01, "standard_error": 0.082, "cells": 128, "mean_from_the_stack_with_no_layer": -0.745}, "r2SCAN": {"vacuum_step_hafnia_less_silica_eV": 0.172, "slab_gap_eV": 3.616, "highest_filled_state_shares": {"Si": 0.0, "O": 0.7, "Hf": 0.04, "Pb": 0.24, "Sr": 0.01}, "lowest_empty_state_shares": {"Si": 0.29, "O": 0.67, "Hf": 0.0, "Pb": 0.03, "Sr": 0.01}, "threshold_shift_V": -1.7, "largest_force_left_eV_per_angstrom": 0.072, "dopants": {"Pb": {"effective_coordination_number": 3.5, "oxygen_bond_angstrom": 2.326, "share_of_its_oxygens_on_Si": 0.44, "share_of_its_oxygens_on_Hf": 0.61}, "Sr": {"effective_coordination_number": 4.77, "oxygen_bond_angstrom": 2.486, "share_of_its_oxygens_on_Si": 0.55, "share_of_its_oxygens_on_Hf": 0.55}}, "Si_O_Si_bridges": 42, "oxygens_on_one_Si": 12, "O_O_bonds": 0}, "structure_from_the_learned_potentials": {"cell_angstrom": [10.5, 10.5, 30.0], "elements": "Si O O O O O O O O O Si O Si O O Si Si Si O O O O Si O O O O O Si O O Si O O O Si Si O O O O O O O O Si O Si O O Si Si Si O Si Si Si Si O O Si O O Si O O O Si O O Si O O O Hf Hf Hf O O Hf Hf O O O O Hf O O O Hf O O Hf O O O Hf O O Hf Hf Hf O Hf O O O O Hf O Hf O O O Hf Hf O O O O Hf O Hf O Hf O O O O Hf O O O O O O O Hf O O O O Hf Hf O Pb O Sr O Pb Pb O Sr Pb Pb O O Pb O O", "tags": "1011111110001011000010010010010011111100010010001011111110001100110001112112111111112222111212121212212112212222211121222121221212221121112112221111111111111111", "positions_angstrom": [[9.571, 2.717, 15.756], [1.604, 3.578, 8.871], [9.04, 1.583, 9.962], [0.507, 2.828, 11.135], [7.372, 5.342, 11.967], [8.137, 9.737, 10.158], [7.566, 0.076, 12.711], [8.915, 1.627, 14.66], [5.634, 9.707, 10.952], [5.848, 6.997, 9.234], [1.526, 3.075, 7.338], [8.261, 9.441, 5.607], [8.926, 0.381, 13.626], [1.726, 1.472, 7.273], [9.607, 6.705, 12.46], [2.078, 6.62, 15.634], [8.939, 3.014, 6.253], [4.393, 4.19, 7.28], [9.164, 0.213, 7.73], [5.529, 4.785, 6.222], [4.425, 1.444, 10.406], [5.599, 0.946, 6.436], [9.341, 0.075, 6.112], [1.932, 5.116, 14.941], [7.541, 5.536, 7.791], [2.897, 3.779, 6.674], [3.905, 1.682, 13.054], [0.413, 10.182, 5.85], [8.28, 0.438, 9.05], [2.342, 7.067, 12.417], [4.138, 5.215, 8.513], [7.196, 8.347, 6.239], [1.294, 5.37, 10.691], [7.368, 8.042, 12.017], [0.733, 0.249, 10.251], [10.307, 1.372, 10.947], [1.585, 9.486, 9.711], [4.86, 5.656, 11.154], [1.435, 9.415, 8.091], [3.192, 10.084, 6.202], [8.231, 4.339, 5.55], [10.033, 0.739, 12.434], [5.116, 2.912, 7.976], [6.744, 0.899, 8.765], [8.384, 6.744, 9.994], [7.1, 5.345, 6.232], [7.702, 2.66, 7.277], [7.386, 6.855, 8.735], [3.029, 9.716, 10.416], [7.171, 6.848, 5.551], [1.648, 3.796, 10.452], [4.547, 6.205, 9.689], [4.22, 2.434, 11.694], [5.0, 0.226, 15.74], [4.466, 10.384, 10.037], [8.232, 6.688, 11.633], [7.168, 9.552, 11.473], [1.708, 10.411, 6.834], [7.702, 8.119, 7.769], [9.097, 1.572, 5.461], [5.817, 4.904, 12.253], [5.351, 5.409, 13.695], [4.488, 10.1, 8.431], [6.295, 1.896, 7.574], [0.992, 8.113, 10.404], [3.034, 3.457, 11.176], [5.653, 8.899, 6.257], [4.717, 10.113, 6.822], [10.487, 3.394, 6.764], [5.594, 3.33, 11.902], [1.986, 6.845, 10.876], [3.216, 7.09, 9.851], [4.544, 5.982, 24.538], [3.513, 2.706, 16.096], [2.335, 4.176, 20.292], [5.983, 9.485, 23.012], [4.923, 2.466, 19.133], [0.95, 0.708, 18.771], [8.359, 9.202, 20.011], [10.126, 9.664, 19.241], [2.142, 7.752, 20.428], [6.131, 7.766, 18.57], [1.01, 2.544, 20.727], [3.275, 6.12, 20.032], [2.102, 5.984, 24.487], [0.732, 2.484, 23.006], [9.795, 9.484, 24.538], [4.868, 0.735, 22.72], [9.131, 1.037, 19.881], [7.262, 0.55, 20.4], [9.345, 9.454, 17.376], [10.117, 7.734, 22.724], [6.951, 7.749, 20.316], [4.869, 7.733, 22.725], [3.234, 9.312, 20.072], [10.118, 4.235, 22.722], [10.141, 5.856, 19.095], [2.102, 2.484, 24.48], [6.147, 4.135, 18.768], [8.648, 4.232, 24.115], [5.986, 2.484, 23.017], [10.202, 2.425, 18.964], [9.795, 5.983, 24.538], [7.289, 4.433, 20.367], [3.581, 1.038, 18.577], [4.868, 4.232, 22.724], [2.144, 0.731, 22.525], [9.42, 9.559, 14.398], [0.734, 5.984, 23.012], [2.102, 9.487, 24.485], [3.396, 4.231, 24.113], [7.353, 2.486, 24.494], [7.396, 4.229, 22.531], [6.056, 9.51, 20.958], [2.134, 3.95, 16.721], [9.47, 8.066, 16.034], [7.396, 0.739, 22.531], [0.875, 5.805, 20.825], [7.395, 7.733, 22.53], [4.543, 9.483, 24.536], [3.396, 0.732, 24.11], [9.109, 3.974, 19.665], [5.982, 5.982, 23.014], [9.122, 4.181, 15.145], [3.397, 7.732, 24.114], [7.353, 9.487, 24.485], [3.416, 3.864, 18.517], [2.146, 4.235, 22.526], [8.424, 6.315, 19.982], [8.648, 7.733, 24.114], [9.796, 2.482, 24.535], [10.117, 0.733, 22.72], [3.61, 2.492, 20.686], [0.916, 4.143, 18.562], [4.544, 2.481, 24.539], [6.388, 2.506, 20.838], [6.311, 0.972, 18.735], [2.439, 0.675, 20.25], [7.353, 5.985, 24.487], [0.558, 7.776, 19.08], [6.074, 5.968, 20.934], [2.146, 7.733, 22.53], [0.733, 9.484, 23.01], [8.649, 0.733, 24.115], [3.387, 7.482, 15.316], [4.517, 7.522, 13.464], [0.86, 9.579, 20.918], [0.589, 8.636, 12.932], [0.741, 7.464, 15.163], [0.151, 4.769, 13.451], [2.952, 0.448, 16.467], [2.16, 6.058, 17.166], [6.582, 9.614, 17.084], [7.522, 5.443, 16.312], [4.562, 6.076, 18.148], [9.076, 2.415, 17.255], [9.487, 6.342, 17.232], [5.301, 2.177, 14.762], [7.643, 7.601, 15.625], [0.703, 2.742, 15.886]]}, "structure_after_r2SCAN": {"cell_angstrom": [10.5, 10.5, 30.0], "elements": "Si O O O O O O O O O Si O Si O O Si Si Si O O O O Si O O O O O Si O O Si O O O Si Si O O O O O O O O Si O Si O O Si Si Si O Si Si Si Si O O Si O O Si O O O Si O O Si O O O Hf Hf Hf O O Hf Hf O O O O Hf O O O Hf O O Hf O O O Hf O O Hf Hf Hf O Hf O O O O Hf O Hf O O O Hf Hf O O O O Hf O Hf O Hf O O O O Hf O O O O O O O Hf O O O O Hf Hf O Pb O Sr O Pb Pb O Sr Pb Pb O O Pb O O", "tags": "1011111110001011000010010010010011111100010010001011111110001100110001112112111111112222111212121212212112212222211121222121221212221121112112221111111111111111", "positions_angstrom": [[8.635, 2.776, 15.543], [1.604, 3.578, 8.871], [8.989, 1.618, 9.934], [0.508, 2.79, 11.11], [7.265, 5.32, 11.959], [8.078, 9.692, 10.092], [7.253, 0.119, 12.461], [8.192, 1.61, 14.457], [5.478, 9.546, 10.834], [5.848, 6.997, 9.234], [1.526, 3.075, 7.338], [8.261, 9.441, 5.607], [8.52, 0.406, 13.458], [1.726, 1.472, 7.273], [9.456, 6.689, 12.472], [1.332, 6.62, 15.496], [8.939, 3.014, 6.253], [4.393, 4.19, 7.28], [9.164, 0.213, 7.73], [5.529, 4.785, 6.222], [4.439, 1.424, 10.423], [5.599, 0.946, 6.436], [9.341, 0.075, 6.112], [1.097, 5.137, 14.773], [7.541, 5.536, 7.791], [2.897, 3.779, 6.674], [3.627, 1.672, 12.972], [0.413, 10.182, 5.85], [8.28, 0.438, 9.05], [2.247, 7.184, 12.39], [4.138, 5.215, 8.513], [7.196, 8.347, 6.239], [1.254, 5.372, 10.711], [7.229, 8.01, 11.931], [0.56, 0.172, 10.308], [10.213, 1.384, 10.963], [1.474, 9.474, 9.716], [4.796, 5.656, 11.151], [1.435, 9.415, 8.091], [3.192, 10.084, 6.202], [8.231, 4.339, 5.55], [9.777, 0.846, 12.439], [5.116, 2.912, 7.976], [6.744, 0.899, 8.765], [8.374, 6.703, 9.99], [7.1, 5.345, 6.232], [7.702, 2.66, 7.277], [7.386, 6.855, 8.735], [2.907, 9.777, 10.389], [7.171, 6.848, 5.551], [1.618, 3.807, 10.452], [4.52, 6.226, 9.688], [4.138, 2.427, 11.683], [4.006, 0.18, 15.615], [4.365, 10.376, 10.018], [8.108, 6.675, 11.611], [7.008, 9.487, 11.325], [1.708, 10.411, 6.834], [7.702, 8.119, 7.769], [9.097, 1.572, 5.461], [5.708, 4.899, 12.271], [5.228, 5.43, 13.703], [4.488, 10.1, 8.431], [6.295, 1.896, 7.574], [0.902, 8.079, 10.351], [3.034, 3.485, 11.097], [5.653, 8.899, 6.257], [4.717, 10.113, 6.822], [10.487, 3.394, 6.764], [5.492, 3.313, 11.993], [1.926, 6.862, 10.868], [3.173, 7.093, 9.844], [3.242, 6.001, 24.29], [2.56, 2.709, 15.983], [1.119, 4.205, 20.107], [4.681, 9.504, 22.763], [3.731, 2.454, 18.946], [-0.246, 0.733, 18.531], [7.104, 9.239, 19.635], [8.929, 9.693, 18.978], [0.906, 7.756, 20.202], [4.938, 7.873, 18.32], [-0.25, 2.567, 20.51], [2.04, 6.115, 19.886], [0.8, 6.003, 24.238], [-0.569, 2.504, 22.758], [8.493, 9.503, 24.29], [3.566, 0.754, 22.472], [7.911, 1.054, 19.603], [6.047, 0.567, 20.162], [8.29, 9.441, 17.061], [8.815, 7.754, 22.475], [5.738, 7.786, 20.072], [3.567, 7.752, 22.476], [1.99, 9.333, 19.91], [8.816, 4.254, 22.474], [8.936, 5.867, 18.847], [0.8, 2.504, 24.231], [4.993, 4.072, 18.535], [7.347, 4.252, 23.867], [4.684, 2.503, 22.768], [9.026, 2.456, 18.766], [8.493, 6.003, 24.289], [6.089, 4.456, 20.125], [2.379, 1.027, 18.377], [3.566, 4.252, 22.475], [0.842, 0.751, 22.276], [8.965, 9.554, 14.184], [-0.568, 6.004, 22.764], [0.801, 9.507, 24.236], [2.094, 4.251, 23.864], [6.052, 2.506, 24.246], [6.094, 4.249, 22.283], [4.832, 9.535, 20.711], [1.158, 3.976, 16.608], [8.63, 8.054, 15.761], [6.094, 0.758, 22.283], [-0.398, 5.838, 20.588], [6.093, 7.753, 22.282], [3.242, 9.502, 24.287], [2.094, 0.751, 23.861], [7.916, 4.0, 19.437], [4.681, 6.002, 22.765], [8.194, 4.195, 14.847], [2.096, 7.752, 23.865], [6.051, 9.506, 24.236], [2.268, 3.867, 18.378], [0.844, 4.255, 22.277], [7.172, 6.333, 19.643], [7.346, 7.752, 23.866], [8.495, 2.502, 24.287], [8.815, 0.752, 22.472], [2.358, 2.477, 20.487], [-0.228, 4.177, 18.341], [3.242, 2.5, 24.29], [5.131, 2.509, 20.608], [5.124, 0.986, 18.486], [1.199, 0.683, 20.05], [6.052, 6.004, 24.238], [-0.642, 7.794, 18.834], [4.834, 5.989, 20.647], [0.844, 7.753, 22.281], [-0.569, 9.503, 22.762], [7.347, 0.753, 23.866], [2.753, 7.321, 15.224], [4.244, 7.578, 13.621], [-0.416, 9.595, 20.674], [0.388, 8.681, 12.969], [0.087, 7.593, 15.117], [-0.542, 4.545, 13.297], [1.935, 0.455, 16.274], [1.265, 6.054, 17.017], [5.676, 9.611, 16.904], [6.515, 5.463, 15.892], [3.528, 6.067, 18.055], [8.008, 2.487, 16.984], [8.534, 6.346, 16.92], [4.539, 2.178, 14.941], [6.809, 7.641, 15.208], [-0.246, 2.811, 15.72]]}, "run_times": ["melt and quench of 2 cells with the learned potential PET-MAD, 64 runs (160 atoms): 2,044 to 4,398 s each on 4 vCPUs (AMD EPYC, Intel Xeon).", "r²SCAN relaxation, 128 runs (160 atoms): 132 to 1,260 s each on 16 vCPUs (AMD EPYC, Intel Xeon).", "HSE06 single point, 4 runs (160 atoms): 402 to 963 s each on 16 vCPUs (AMD EPYC, Intel Xeon)."]}